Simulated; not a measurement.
{"formula": "MnSb3(PO4)6", "space_group": "P1", "property": "magnetic ordering temperature, exchange couplings and magnons", "method": {"name": "r²SCAN+U (U = 1.7 eV on Mn) fit to collinear orders' energies, with a classical Monte Carlo", "program": "The DFT code and UppASD 6.0.2", "known_error": "On oxides and fluorides with a U it was mostly too low, and came within a quarter of the measured ordering temperature for 7 of 9 in our first test but only 1 of 11 in a second, where it gave 0.1 to 2 times the measured one, and it was far too high for a ferromagnetic iodide."}, "notes": ["These values belong to the calculated collinear order, which may well not be the real one, and another order would have others.", "The couplings are from the energies of collinear orders, with the relaxed crystal held. 14 runs were made, in cells of up to 68 atoms. The k-meshes have 12 points.", "The values leave out spin–orbit coupling.", "The remaining notes are on the crystal's structure and ground state.", "In our tests on oxides, the gap in r²SCAN with a U missed measured ones by 0.5 eV on average, and was about as often too wide as too narrow.", "r²SCAN+U can choose the wrong magnetic order, or give one to a crystal that really has none.", "With a U, an order of the d orbitals can distort a crystal far more than it really does."], "caution": "The crystal's structure or ground state is in some doubt; see the notes after the results.", "structure": {"cell": {"a": 8.253, "b": 8.299, "c": 8.8, "alpha": 62.09, "beta": 89.97, "gamma": 60.62}, "sites": [["Mn", "1a", 0, 0, 0], ["Sb", "1a", 0.2098, 0.5802, 0.6294], ["Sb", "1a", 0.4932, 0.0098, 0.4859], ["Sb", "1a", 0.7017, 0.5938, 0.1119], ["P", "1a", 0.0991, 0.0843, 0.2974], ["P", "1a", 0.3153, 0.0802, 0.8133], ["P", "1a", 0.386, 0.5055, 0.3069], ["P", "1a", 0.5989, 0.514, 0.8068], ["P", "1a", 0.8166, 0.8005, 0.3028], ["P", "1a", 0.8922, 0.7933, 0.813], ["O", "1a", 0.0935, 0.672, 0.7904], ["O", "1a", 0.1304, 0.0386, 0.1496], ["O", "1a", 0.1377, 0.885, 0.4779], ["O", "1a", 0.1757, 0.0106, 0.8551], ["O", "1a", 0.195, 0.6576, 0.1671], ["O", "1a", 0.2357, 0.3023, 0.7931], ["O", "1a", 0.2398, 0.147, 0.3253], ["O", "1a", 0.3453, 0.1109, 0.6306], ["O", "1a", 0.3734, 0.479, 0.4925], ["O", "1a", 0.4565, 0.448, 0.7944], ["O", "1a", 0.4884, 0.2739, 0.3373], ["O", "1a", 0.5164, 0.917, 0.9602], ["O", "1a", 0.5233, 0.7293, 0.6225], ["O", "1a", 0.5355, 0.5711, 0.2669], ["O", "1a", 0.559, 0.5715, 0.954], ["O", "1a", 0.6146, 0.9125, 0.3289], ["O", "1a", 0.7393, 0.904, 0.637], ["O", "1a", 0.8039, 0.3441, 0.8451], ["O", "1a", 0.8349, 0.6287, 0.2656], ["O", "1a", 0.836, 0.9745, 0.1562], ["O", "1a", 0.8671, 0.9613, 0.8509], ["O", "1a", 0.8787, 0.6087, 0.9656], ["O", "1a", 0.8901, 0.2734, 0.2588], ["O", "1a", 0.9721, 0.6595, 0.4864]], "relaxed_in": "r²SCAN+U (U = 1.7 eV on Mn)", "starting_structure": "a calculated one from the Materials Project"}, "values": {"curie_temperature_K": null}, "ground_state": {"method": "r²SCAN+U", "program": "dft", "energy_above_hull_meV_per_atom": 0, "magnetic_order": "ferromagnetic", "kind_of_order_is_decided_in_this_method": false}, "notes_on_the_results": {"notes": ["They are fitted to E = −Σ J e·e over pairs of unit vectors, so a positive J favours parallel spins. There are 6 couplings, out to 8.9 Å, which take in those of longer bonds. The fit misses the energies by 0.00 meV per spin, where those energies span 0.02 meV per spin. The spins are Mn 4.0 μB, by the orders' net moments.", "No coupling reaches 0.01 meV, so its spins are as good as free, and there are no values.", "The remaining notes are on the crystal's structure and ground state.", "The crystal's relaxation began in space group R3 with 34 atoms in the primitive cell, and didn't keep that symmetry.", "The magnetic order is undecided, since the lowest states are too close to rank with confidence. The spins lie 8.3 Å or more apart and hardly couple, so they would be paramagnetic at all but the lowest temperatures."]}, "run_times": {"this_property": ["r²SCAN+U single point, 14 runs (68 atoms, 12 k-points, spin-polarised): 25 to 41 s each on 16 vCPUs (AMD EPYC), summing to 7.8 min."]}}